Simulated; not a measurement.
{"formula": "Rh3PtSn2", "space_group": "Pmc2_1", "property": "Mössbauer parameters", "of": {"nucleus": "119Sn"}, "method": {"name": "r²SCAN", "program": "dft", "known_error": "In our tests its isomer shifts missed 27 measured ones by 0.12 mm/s on average, and its splittings were typically a quarter off, and too large for tin(II)."}, "notes": ["The parameters are for atoms at rest. Velocities are for the γ ray of 23.87 keV. The splitting has the sign of eQVzz, for the excited level's tabulated quadrupole moment Q of −132 mb (Stone, IAEA, INDC(NDS)-0833, 2021). A site's number counts its element's sites in the structure's order.", "The isomer shift is against CaSnO₃ or SnO₂, from the density at the nucleus by a straight line that is fitted to the measured shifts of 27 sites. How well it ranks similar crystals hasn't been tested.", "Spin–orbit coupling is left out, which can move the gradients at and beside Pt and Sn. In our tests it moved some heavy elements' by next to nothing, and Bi's in Bi₂Se₃ by over half."], "values": {"sites": {"Sn1": {"isomer_shift_mm_per_s": 1.35, "quadrupole_splitting_mm_per_s": -0.7, "Vzz_1e21_V_per_m2": 8.17, "asymmetry": 0.45, "Vzz_axis": "at 85° to its shortest bond (to Rh)"}, "Sn2": {"isomer_shift_mm_per_s": 1.37, "quadrupole_splitting_mm_per_s": -0.97, "Vzz_1e21_V_per_m2": 11.7, "asymmetry": 0.04, "Vzz_axis": "at 62° to its shortest bond (to Rh)"}}, "mean_isomer_shift_mm_per_s": 1.36}, "structure": {"cell": {"a": 4.282, "b": 8.051, "c": 5.581}, "sites": [["Rh", "2a", 0, 0.0284, 0], ["Rh", "2a", 0, 0.3217, 0.3661], ["Rh", "2b", 0.5, 0.182, 0.7067], ["Pt", "2b", 0.5, 0.4715, 0.0784], ["Sn", "2a", 0, 0.3439, 0.843], ["Sn", "2b", 0.5, 0.1437, 0.2374]], "relaxed_in": "r²SCAN", "starting_structure": "a calculated one from the Alexandria database"}, "ground_state": {"method": "r²SCAN", "program": "dft", "energy_above_hull_meV_per_atom": 15, "magnetic_order": "none"}, "notes_on_the_results": {"notes": ["By Löwdin's projections, Sn1's valence shell holds 1.31 s and 2.64 p electrons, of which the p orbital along the axis of Vzz holds 0.83 electrons, and the two across it 0.91 each on average; Sn2's valence shell holds 1.29 s and 2.62 p electrons, of which the p orbital along the axis of Vzz holds 0.81 electrons, and the two across it 0.91 each on average. These counts move charge from anions to cations, so they compare only between sites with like neighbours, and to about 0.03 electron. In our tests an imbalance of under 0.2 electron followed the gradient poorly. In a few test crystals an s electron was worth about +3.6 mm/s of shift, and a p electron −0.4."]}, "run_times": {"this_property": ["r²SCAN single point with electric field gradients, 2 runs (12 atoms): 22 s (490 k-points) and 30 s (1,008 k-points) on 16 vCPUs (AMD EPYC).", "r²SCAN single point (12 atoms, 490 k-points): 26 s on 16 vCPUs (AMD EPYC).", "Together these used 21 vCPU-minutes."]}}